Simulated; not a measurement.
{"formula": "C38H32As2", "space_group": "C2", "property": "band gap under pressure", "method": {"name": "r²SCAN+rVV10, from cells of slightly less and more volume with the shape and atoms relaxed, at 0 K", "program": "dft", "known_error": "In our tests of r²SCAN on nine mostly stiff crystals without moments, the gap's dE/d ln V was on average 1.0 eV from the measured one and its dE/dP 7 meV per GPa, though a soft crystal's error per GPa can be many times that."}, "notes": ["The remaining notes are on the crystal's structure and ground state.", "In a crystal of molecules, the gap in r²SCAN+rVV10 was typically 35 to 45% narrower than by G₀W₀ in our tests."], "caution": "Some of these results are doubtful; see the notes after them.", "values": {"gap_slope_with_pressure_meV_per_GPa": null, "gap_slope_with_log_volume_eV": null, "least_direct_gap_slope_with_log_volume_eV": null, "hydrostatic_bulk_modulus_GPa": null}, "structure": {"cell": {"a": 19.639, "b": 6.426, "c": 12.534, "beta": 110.82}, "sites": [["C", "4c", 0.0085, 0, 0.2085], ["C", "4c", 0.0376, 0.1852, 0.2641], ["C", "4c", 0.0495, 0.8751, 0.1635], ["C", "4c", 0.0402, 0.0348, 0.5301], ["C", "4c", 0.0743, 0.1689, 0.6223], ["C", "4c", 0.0822, 0.8956, 0.4948], ["C", "4c", 0.0877, 0.4812, 0.8027], ["C", "4c", 0.1079, 0.244, 0.2739], ["C", "4c", 0.097, 0.4219, 0.914], ["C", "4c", 0.1198, 0.9346, 0.1739], ["C", "4c", 0.1327, 0.6351, 0.7849], ["C", "4c", 0.1491, 0.1189, 0.2293], ["C", "4c", 0.1499, 0.1631, 0.6733], ["C", "4c", 0.1513, 0.5141, 0.0058], ["C", "4c", 0.1579, 0.889, 0.5456], ["C", "4c", 0.1875, 0.7244, 0.8766], ["C", "4c", 0.1911, 0.0259, 0.6351], ["C", "4c", 0.1972, 0.6635, 0.9874], ["C", "4c", 0.2, 0.7358, 0.5034], ["H", "4c", 0.0266, 0.7312, 0.1203], ["H", "4c", 0.046, 0.9518, 0.799], ["H", "4c", 0.055, 0.7902, 0.4249], ["H", "4c", 0.0624, 0.3038, 0.9301], ["H", "4c", 0.1307, 0.3876, 0.3181], ["H", "4c", 0.1248, 0.6867, 0.6988], ["H", "4c", 0.1515, 0.838, 0.1383], ["H", "4c", 0.1574, 0.4667, 0.0919], ["H", "4c", 0.1894, 0.5764, 0.5243], ["H", "4c", 0.1773, 0.2667, 0.7438], ["H", "4c", 0.2042, 0.1635, 0.2384], ["H", "4c", 0.1834, 0.7458, 0.4106], ["H", "4c", 0.2218, 0.8438, 0.8615], ["H", "4c", 0.2403, 0.734, 0.0584], ["H", "4c", 0.2501, 0.0257, 0.6761], ["H", "4c", 0.2585, 0.7619, 0.5401], ["As", "4c", 0.0131, 0.3706, 0.6653]], "relaxed_in": "r²SCAN+rVV10", "starting_structure": "a measured one from the Crystallography Open Database"}, "ground_state": {"method": "r²SCAN+rVV10", "program": "dft", "energy_above_hull_meV_per_atom": 178, "band_gap_eV": 3.67, "magnetic_order": "none"}, "notes_on_the_results": {"notes": ["Under pressure the structure rearranges, with atoms moving by up to 0.12 Å, so the numbers that follow may be far off, and don't count as results. With 2% less and more volume (steps of 0.02 in ln V), and the shape and atoms relaxed, the pressure changes by +0.21 and −0.18 GPa, which is a bulk modulus of 9.9 GPa. Each 1% of volume changes a by 0.23%, b by 0.57% and c by 0.40%, and the angles too. The r²SCAN+rVV10 gap changes by −18 meV when squeezed and by +19 meV when stretched, so dE/d ln V is 0.92 eV and dE/dP is −93.1 meV per GPa. The least direct gap changes by −18 meV when squeezed and by +17 meV when stretched, so its dE/d ln V is 0.87 eV and its dE/dP is −88.3 meV per GPa.", "The remaining notes are on the crystal's structure and ground state.", "Its volume ends 6% smaller and its cell's b ends 6% shorter than in the measured structure from which it began. The calculation leaves out thermal and zero-point expansion."]}, "run_times": {"this_property": ["r²SCAN+rVV10 relaxation in a fixed cell, 9 runs (72 atoms, 60 k-points): from 20 s (1 step) to 4.4 min (9 steps) on 16 vCPUs, summing to 18 min.", "r²SCAN+rVV10 single point with band energies, 3 runs (72 atoms, 16 k-points): from 14 s (bands at 27 k-points) to 18 s (bands at 26 k-points) on 16 vCPUs (AMD EPYC), summing to 46 s.", "Together these used 4.9 vCPU-hours."]}}